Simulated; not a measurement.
{"formula": "Na2PdPb", "space_group": "C2/m", "property": "band gap", "method": {"name": "HSE06, without phonons or spin–orbit coupling", "program": "dft", "known_error": "In our tests HSE06 closed several narrow gaps, of up to 0.3 eV, and an optical one of 0.75 eV. A zero can also be false where the real crystal has a lower symmetry."}, "caution": "The crystal's structure or ground state is in some doubt; see the notes after the results.", "structure": {"cell": {"a": 11.098, "b": 4.933, "c": 8.303, "beta": 115.98}, "sites": [["Na", "2a", 0, 0, 0], ["Na", "2c", 0, 0, 0.5], ["Na", "4i", 0.3662, 0, 0.1809], ["Pd", "4i", 0.2206, 0, 0.3954], ["Pb", "4i", 0.3216, 0, 0.7599]], "relaxed_in": "r²SCAN", "starting_structure": "a calculated one from the Alexandria database"}, "values": {"band_gap_eV": 0.0, "band_gap_with_spin_orbit_eV": null}, "ground_state": {"method": "r²SCAN", "program": "dft", "energy_above_hull_meV_per_atom": 22, "band_gap_eV": 0.0, "band_gap_with_spin_orbit_eV": 0.0, "magnetic_order": "none"}, "notes_on_the_results": {"notes": ["HSE06 with spin–orbit coupling wasn't run, since so plain a metal would have no gap with it either.", "The remaining notes are on the crystal's structure and ground state.", "Learned potentials relaxed some other structures of this formula and put them higher, and DFT didn't calculate them, so one may still be lower."]}, "run_times": {"this_property": ["HSE06 single point with band energies (8 atoms, 100 k-points, bands at 9 k-points): 27 s on 16 vCPUs (Intel Xeon)."]}}